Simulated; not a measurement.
{"formula": "Y5Bi3", "space_group": "Pnma", "property": "orbital make-up of the electronic states", "method": {"name": "r²SCAN+rVV10, with Löwdin's projections of the states", "program": "our DFT code", "known_error": "In our tests on 61 crystals, our DFT code and VASP agreed within 0.05 eV on a centre and 1 point on a share nine times in ten, but another choice of orbitals often changes a share by 10 to 60% of itself, and typically moves a centre by 0.1 eV, or by 0.3 for an early metal's d and 0.7 for a metal's p."}, "notes": ["Our DFT code projects the states on free atoms' orbitals, made orthogonal by Löwdin's method, and our own script averages over energy, so counts and shares are approximate.", "A shell's centre is the mean energy of the middle 80% of its filled states, over all its element's atoms, and its marks are the means around their 10% and 90% points. Its count includes its share of the bonds, so a formally empty shell has one too.", "Energies are from the Fermi level, and states are counted down to −17 eV. A shell may have gaps between its marks, so its centre is a mean and needn't be a level. Weight in a distant band can pull a mark far out, and the centre too.", "Densities of states are of both spins, and are converged to about 5%, except beside narrow peaks and in dips. Those at the Fermi level are averaged over about 0.1 eV, so beside a steep edge they take in its tail.", "The rest of the states lies in shells that aren't named, such as most elements' outer s, or in no orbital, as between the atoms. Most metals' empty p shells aren't projected on, so their neighbours' counts and shares take in part of that weight.", "The d shell of Y is wide enough to take in part of the neighbours' states, so its weight in the filled states and at the Fermi level can be too high.", "These states are calculated without spin–orbit coupling, which would split Bi 6p."], "caution": "The crystal's structure or ground state is in some doubt; see the notes after the results.", "structure": {"cell": {"a": 8.217, "b": 9.468, "c": 12.032}, "sites": [["Y", "4c", 0.026, 0.25, 0.0101], ["Y", "4c", 0.1859, 0.25, 0.2813], ["Y", "4c", 0.3536, 0.25, 0.7881], ["Y", "8d", 0.1928, 0.0615, 0.559], ["Bi", "4c", 0.4089, 0.25, 0.0435], ["Bi", "8d", 0.0654, 0.004, 0.8259]], "relaxed_in": "r²SCAN+rVV10", "starting_structure": "a measured one from the Crystallography Open Database"}, "values": {"filled_shells": {"Y 4d": {"electrons_per_atom": 2.1, "centre_eV": -1.85, "lower_mark_eV": null, "upper_mark_eV": -0.3}, "Bi 6s": {"electrons_per_atom": 1.6, "centre_eV": -11.47, "lower_mark_eV": -11.8, "upper_mark_eV": -10.7}, "Bi 6p": {"electrons_per_atom": 3.8, "centre_eV": -3.08, "lower_mark_eV": -4.4, "upper_mark_eV": -1.9}}, "states_at_the_fermi_level_per_eV_per_atom": 0.43, "mean_states_per_eV_per_atom_in_ranges_from_the_fermi_level": {"−1.5 to 0 eV": 0.5, "−0.3 to 0 eV": 0.51, "0 to 0.3 eV": 0.72, "0 to 1.5 eV": 0.76}, "shares_at_the_fermi_level_percent": {"Y 4d": 86, "Bi 6p": 7, "the rest": 7}, "states_at_the_fermi_level_per_eV_per_atom_of_its_element": {"Y 4d": 0.59, "Bi 6s": 0.005, "Bi 6p": 0.075}}, "ground_state": {"method": "r²SCAN+rVV10", "program": "our DFT code", "energy_above_hull_meV_per_atom": 0, "magnetic_order": "antiferromagnetic"}, "notes_on_the_results": {"notes": ["Part of Y 4d lies far down, among the s bands, which pull its lower mark down to −6.2 eV, so that isn't given as a value.", "Within 1.5 eV of the Fermi level the density of states, per eV and atom and averaged over about 0.1 eV, is highest (1.02) at −0.65 eV. It stays above half of that from −0.93 to −0.12 eV. Unaveraged, it is under 0.002, as in a gap or a very light band, from about −1.49 to −1.19 eV.", "The remaining notes are on the crystal's structure and ground state.", "Only some starts reach its moments, and DFT often gives such a metal moments that the real one lacks, so this one's may not be real."]}, "run_times": {"this_property": ["Our DFT code, r²SCAN+rVV10 single point with density of states (32 atoms, 60 k-points, 336-point k-mesh for the density of states, spin-polarised): 11 min on 16 vCPUs (AMD EPYC)."]}}